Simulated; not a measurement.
{"formula": "GdAg3Te3", "space_group": "R-3", "property": "Bader charges", "method": {"name": "r²SCAN+rVV10, with Bader's analysis of the density", "program": "our DFT code", "known_error": "In our tests on over 100 crystals, our DFT code's and VASP's mean charges of an element differed by 0.01 e in the median, and by about 0.3 e at most, in perchlorates, where our DFT code's match a calculation with all the electrons."}, "notes": ["A Bader charge is not an oxidation state: in a salt it's usually smaller, and in an alloy it also counts how the atoms share the space.", "Our own script averages the atoms' charges, and gives any maximum of the density on a bond between two like atoms of a non-metal or metalloid to those atoms.", "The values leave out spin–orbit coupling.", "The remaining notes are on the crystal's structure and ground state.", "The gap in r²SCAN+rVV10 is typically 20 to 30% too narrow, by our tests.", "With spin–orbit coupling a gap in r²SCAN+rVV10 is usually too narrow, so it needn't be nearer the real one than the gap without.", "r²SCAN+rVV10 can choose the wrong magnetic order, or give one to a crystal that really has none."], "structure": {"cell": {"a": 7.754, "c": 21.988}, "sites": [["Ag", "18f", 0.0027, 0.3617, 0.3703], ["Gd", "6c", 0, 0, 0.1668], ["Te", "18f", 0.0005, 0.6833, 0.4258]], "relaxed_in": "r²SCAN+rVV10", "starting_structure": "a calculated one, made by putting other elements into a structure from the Materials Project or the Crystallography Open Database and relaxing it with the learned potential PET-OMat"}, "values": {"mean_charges_e": {"Ag": 0.14, "Gd": 1.72, "Te": -0.72}, "mean_basin_volumes_Å3": {"Ag": 21.6, "Gd": 18.7, "Te": 35.7}}, "ground_state": {"method": "r²SCAN+rVV10", "program": "our DFT code", "energy_above_hull_meV_per_atom": 1, "magnetic_order": "antiferromagnetic"}, "run_times": {"this_property": ["Our DFT code, r²SCAN+rVV10 single point with Bader charges (14 atoms, 100 k-points, spin-polarised): 49 s on 16 vCPUs (AMD EPYC)."]}}